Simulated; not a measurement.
{"material": "amorphous Ga₈Se₉₂", "family": "selector and phase-change alloys", "design": {"base": "Se", "second": "Ga", "second_percent": 8, "third": null, "third_percent": 0, "fourth": null, "fourth_percent": 0}, "nominal_atomic_percent": {"Ga": 8.0, "Se": 92.0}, "method": "A learned potential (a NEP) cooled 6 melts of about 100 atoms (starting temperature 1200 K) at 0.7 K/ps, under 0.3 GPa, and another, PET-MAD, annealed them. r²SCAN+rVV10 then relaxed each glass's atoms and volume at 0 K. The melts were cooled under a load, which was chosen to bring six trial glasses near their measured densities. So fast a quench leaves more disorder than a real glass has, and the composition may really crystallise or unmix. VASP then calculated the cells in r²SCAN+rVV10 at one k-point, without spin. A cell counts as relaxed if no force is over 0.15 eV/Å. A learned potential proposes how the ions follow a strain or a field, and directions in which it slides are pinned. That can leave one cell's modulus a fifth too high. The moduli are Voigt's averages, an upper bound. Neighbours are counted within 0.4 Å of the sum of their covalent radii but not across four-membered rings, and their means are over the atoms. The mean bond length averages each kind of bond's median. The formation energy is from the elements' crystals and molecules, whose runs had their own cutoff and k-meshes, with no correction. The electrons' responses are plain r²SCAN's. The spectrum is of independent electrons on a finer mesh, with the empty bands raised by HSE06's shift. Tauc's line is fitted where α is 100,000 to 400,000 per cm. The index is at 1550 nm, from that spectrum alone. The index leaves out the defects' absorption, below the Tauc gap or under 0.25 eV in r²SCAN. A nearly gapless cell's index can be a fifth from the others'.", "check_against_measurements": {"summary": "Against measurements on chalcogenide films and glasses, this method's mean error, and its root-mean-square error in a change, were: density 3% low and 4% (32 cases, and 1 with no value); Young's modulus 14% low and 20% (32 cases); index 7% high and 11% (18 cases); dielectric constant κ 4% high and 24% (8 cases, and 2 with no value); Tauc gap 22% low and 29% (27 cases). Over amorphous materials of all sorts, they were 1% high and 2% for 50 bond lengths, and 1% high and 13% for 53 coordination numbers. Between like materials the Tauc gap did no better than predicting no change. There were too few cases to judge dielectric constant κ. No formation energy or thermal conductivity was compared.", "properties": {"density": {"bar": "met", "least_change_taken_as_resolved": "10%"}, "Young's modulus": {"bar": "missed, with an error in a change of 20%, against a bar of 13% and 44% for predicting no change", "least_change_taken_as_resolved": "22%"}, "refractive index": {"bar": "missed, with an error in a change of 11%, against a bar of 3.5% and 22% for predicting no change", "least_change_taken_as_resolved": "13%"}, "mean bond length": {"bar": "missed, with an error in a change of 2.7% among films, against a bar of 2% and 22% for predicting no change", "least_change_taken_as_resolved": "4%"}, "mean coordination number": {"bar": "missed, with an error in a change of 13% (15% among films), against a bar of 10% and 69% for predicting no change", "least_change_taken_as_resolved": "17%"}}, "failed": {"Tauc gap, between like materials": "an error in a change of 29%, against a bar of 9% and 24% for predicting no change"}}, "remarks": ["Tauc's line is fitted to the cells' mean r²SCAN spectrum of independent electrons, raised by that much, where α is 100,000 to 400,000 cm⁻¹."], "density_g_per_cm3": {"mean": 4.28, "standard_error": 0.016, "cells": 6}, "youngs_modulus_gpa": {"mean": 14.394, "standard_error": 0.397, "cells": 6}, "refractive_index": {"mean": 2.673, "standard_error": 0.01, "cells": 4}, "tauc_gap_ev": {"mean": 1.351, "standard_error": 0.02, "cells": 4}, "mean_coordination": {"mean": 2.21, "standard_error": 0.007, "cells": 6}, "mean_bond_length_angstrom": {"mean": 2.375, "standard_error": 0.001, "cells": 6}, "formation_energy_ev_per_atom": {"mean": -0.034, "standard_error": 0.002, "cells": 6}, "reuss_lower_bound_on_youngs_modulus_gpa": 12.992, "neighbours": {"Ga": {"Se": {"number": 4.0, "median_distance_angstrom": 2.426}}, "Se": {"Ga": {"number": 0.348, "median_distance_angstrom": 2.426}, "Se": {"number": 1.707, "median_distance_angstrom": 2.354}}}, "spectrum": {"note": "Near and below the gap it includes the defect states that so fast a quench leaves.", "photon_energy_ev": [0.4, 0.9, 1.4, 1.9, 2.4, 2.9, 3.4, 3.9, 4.4], "epsilon_2": [0.0, 5.292, 1.158, 1.414, 4.385, 6.152, 7.344, 7.749, 7.324]}, "notes_on_the_results": {"remarks": ["Cell 1 gave no response to a field. Its gap in r²SCAN is under 0.25 eV, which is too narrow for a finite field.", "Cell 2 gave no response to a field. Its gap in r²SCAN is under 0.25 eV, which is too narrow for a finite field.", "Cell 3 gave no response to a field. Its gap in r²SCAN is under 0.25 eV, which is too narrow for a finite field.", "Cell 4 gave no response to a field. Its gap in r²SCAN is under 0.25 eV, which is too narrow for a finite field.", "HSE06's highest filled and lowest empty levels at Γ, which may be a defect's, lie 0.33, 0.39, 0.16, 0.22 eV apart in the cells. It puts the six levels on each side of the gap 0.46 eV further apart, on average, than r²SCAN does.", "The cells' own indices are 2.652, 2.661, 2.679, 2.699, and those cells' mean density is 4.287 g/cm³."]}, "run_times": ["melt and quench on a learned NEP in LAMMPS, and an anneal on PET-MAD-S 1.6, 6 runs (100 atoms): 959 to 1,429 s each on 4 vCPUs (AMD EPYC).", "r²SCAN+rVV10 relaxation in VASP, 6 runs (100 atoms): 1,354 to 2,696 s each on 16 vCPUs (AMD EPYC).", "a step, with no result, 4 runs: 105 to 142 s each on 16 vCPUs (AMD EPYC, Intel Xeon).", "r²SCAN+rVV10 elastic constants in VASP, 6 runs (100 atoms): 1,281 to 1,993 s each on 16 vCPUs (AMD EPYC).", "HSE06 levels in VASP, 4 runs (100 atoms): 279 to 1,751 s each on 16 vCPUs (AMD EPYC).", "r²SCAN optical spectrum in VASP, 4 runs (100 atoms): 432 to 1,238 s each on 16 vCPUs (AMD EPYC, Intel Xeon)."]}